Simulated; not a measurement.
{"formula": "IrZnGa4", "space_group": "I4/mcm", "property": "Bader charges", "method": {"name": "r²SCAN, with Bader's analysis of the density", "program": "our DFT code", "known_error": "In our tests on over 100 crystals, our DFT code's and VASP's mean charges of an element differed by 0.01 e in the median, and by about 0.3 e at most, in perchlorates, where our DFT code's match a calculation with all the electrons."}, "notes": ["A Bader charge is not an oxidation state: in a salt it's usually smaller, and in an alloy it also counts how the atoms share the space.", "Our own script averages the atoms' charges, and gives any maximum of the density on a bond between two like atoms of a non-metal or metalloid to those atoms.", "Electrons between the atoms, as in an electride, count as an atom's unless the density has a maximum there.", "The values leave out spin–orbit coupling."], "structure": {"cell": {"a": 6.31, "c": 9.888}, "sites": [["Ir", "4a", 0, 0, 0.25], ["Zn", "4c", 0, 0, 0], ["Ga", "16l", 0.1494, 0.6494, 0.1415]], "relaxed_in": "r²SCAN", "starting_structure": "a calculated one from the Alexandria database"}, "values": {"mean_charges_e": {"Ir": -1.4, "Zn": 0.32, "Ga": 0.27}, "mean_basin_volumes_Å3": {"Ir": 20.9, "Zn": 13.4, "Ga": 16.0}}, "ground_state": {"method": "r²SCAN", "program": "our DFT code", "energy_above_hull_meV_per_atom": 38, "magnetic_order": "none"}, "run_times": {"this_property": ["Our DFT code, r²SCAN single point with Bader charges (12 atoms, 432 k-points): 38 s on 4 vCPUs (AMD EPYC)."]}}